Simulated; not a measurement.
{"formula": "Bi3InO6", "space_group": "R-3", "property": "phonon spectrum", "method": {"name": "harmonic phonons by finite displacements in r²SCAN", "program": "The DFT code for the forces and phonopy 4.13 for the interpolation, with our own scripts for the force constants and sums", "known_error": "In our tests of r²SCAN on insulators without moments, the highest optical frequency at Γ, without any longitudinal shift, was typically 1.3% from the measured one (91 crystals) and the entropy at 298 K 1.2% (62), with nine in ten within about 6 and 4%, but one soft polar mode was 30% too low."}, "notes": ["The force constants are from frozen waves at 4 distinct wavevectors, on a superlattice that is at least 13 Å across.", "The LO–TO splitting is from Born charges and ε∞ found by perturbation theory with r²SCAN.", "The sums over the modes are given whether or not the crystal survives to each temperature, and leave out anharmonicity and thermal expansion.", "An instability between the calculated wavevectors could be missed, as could a weak one to a uniform strain.", "The Debye temperature is that of a Debye spectrum with the same mean frequency, and can lie far from the usual one, which rests on the sound waves.", "Wavevectors q are in the reciprocal axes of the conventional cell.", "The vibrations are calculated without spin–orbit coupling, which can shift them with such heavy atoms.", "The remaining notes are on the crystal's structure and ground state.", "With spin–orbit coupling a gap in r²SCAN is usually too narrow, so it needn't be nearer the real one than the gap without."], "caution": "Some of these results are doubtful; see the notes after them.", "values": {"has_imaginary_modes": false, "highest_frequency_cm-1": 632, "optical_frequencies_at_gamma_cm-1": [50, 50, 53, 63, 63, 74, 87, 87, 87, 97, 106, 106, 128, 128, 137, 137, 137, 145, 161, 161, 168, 179, 179, 182, 200, 200, 217, 223, 223, 234, 234, 247, 270, 294, 294, 296, 296, 305, 330, 330, 365, 365, 385, 387, 396, 436, 447, 447, 447, 447, 494, 501, 538, 538, 564, 564, 612], "frequencies_at_zone_boundary_cm-1": {"q = (0, 1/2, 1)": [26, 38, 48, 52, 53, 62, 66, 69, 73, 77, 83, 90, 94, 99, 109, 110, 111, 118, 118, 137, 149, 155, 155, 164, 168, 169, 178, 185, 191, 212, 214, 226, 238, 240, 258, 263, 285, 300, 308, 320, 327, 348, 348, 375, 378, 386, 406, 407, 423, 432, 433, 465, 492, 498, 528, 530, 541, 566, 579, 629], "q = (0, 0, 3/2)": [26, 37, 37, 56, 59, 59, 62, 78, 78, 82, 93, 93, 94, 94, 105, 105, 116, 117, 119, 119, 138, 138, 152, 152, 169, 169, 184, 184, 184, 188, 223, 223, 235, 235, 242, 296, 296, 305, 307, 307, 336, 336, 343, 359, 385, 385, 409, 412, 412, 416, 472, 472, 472, 487, 537, 545, 545, 567, 567, 632], "q = (1/2, 0, 1/2)": [34, 35, 46, 47, 56, 64, 67, 67, 74, 80, 84, 85, 92, 94, 107, 118, 118, 126, 134, 138, 146, 147, 156, 166, 170, 181, 181, 197, 204, 209, 221, 223, 230, 239, 262, 268, 295, 298, 308, 316, 322, 341, 358, 371, 379, 386, 399, 406, 429, 436, 440, 456, 466, 498, 534, 544, 560, 564, 569, 621]}, "dispersion_cm-1": {"(ζ, 0, 0)": {"ζ = 0": [0, 0, 0, 50, 51, 53, 63, 63, 74, 87, 87, 88, 97, 106, 106, 128, 137, 137, 137, 143, 145, 161, 168, 174, 179, 179, 182, 200, 213, 217, 223, 223, 234, 246, 247, 270, 294, 296, 296, 305, 330, 330, 350, 365, 385, 387, 396, 436, 442, 447, 447, 447, 482, 494, 501, 538, 538, 564, 589, 612], "ζ = 3/4": [23, 47, 50, 52, 55, 56, 61, 67, 74, 79, 85, 89, 96, 100, 104, 109, 113, 123, 125, 134, 143, 146, 153, 158, 162, 172, 186, 191, 197, 206, 215, 224, 240, 244, 256, 271, 296, 298, 311, 317, 329, 332, 343, 369, 377, 388, 402, 413, 422, 424, 454, 467, 484, 499, 523, 537, 541, 567, 575, 631], "ζ = 3/2": [26, 38, 48, 52, 53, 62, 66, 69, 73, 77, 83, 90, 94, 99, 109, 110, 111, 118, 118, 137, 149, 155, 155, 164, 168, 169, 178, 185, 191, 212, 214, 226, 238, 240, 258, 263, 285, 300, 308, 320, 327, 348, 348, 375, 378, 386, 406, 407, 423, 432, 433, 465, 492, 498, 528, 530, 541, 566, 579, 629]}, "(ζ, ζ, 0)": {"ζ = 0": [0, 0, 0, 50, 51, 53, 63, 63, 74, 87, 87, 88, 97, 106, 106, 128, 137, 137, 137, 143, 145, 161, 168, 174, 179, 179, 182, 200, 213, 217, 223, 223, 234, 246, 247, 270, 294, 296, 296, 305, 330, 330, 350, 365, 385, 387, 396, 436, 442, 447, 447, 447, 482, 494, 501, 538, 538, 564, 589, 612], "ζ = 1/3*": [34, 40, 42, 47, 55, 58, 65, 70, 74, 78, 84, 86, 91, 103, 108, 114, 115, 121, 128, 135, 151, 156, 157, 163, 166, 172, 181, 189, 200, 208, 215, 228, 236, 243, 257, 263, 290, 298, 307, 315, 330, 344, 353, 371, 376, 387, 400, 420, 425, 434, 441, 462, 489, 498, 509, 539, 540, 569, 580, 625], "ζ = 1/2": [26, 38, 48, 52, 53, 62, 66, 69, 73, 77, 83, 90, 94, 99, 109, 110, 111, 118, 118, 137, 149, 155, 155, 164, 168, 169, 178, 185, 191, 212, 214, 226, 238, 240, 258, 263, 285, 300, 308, 320, 327, 348, 348, 375, 378, 386, 406, 407, 423, 432, 433, 465, 492, 498, 528, 530, 541, 566, 579, 629]}, "(0, 0, ζ)": {"ζ = 0": [0, 0, 0, 50, 50, 55, 63, 63, 74, 87, 87, 89, 97, 106, 106, 128, 128, 137, 137, 137, 149, 161, 161, 168, 179, 179, 182, 200, 200, 223, 223, 224, 234, 234, 270, 294, 294, 295, 296, 296, 305, 330, 330, 365, 365, 387, 388, 409, 439, 447, 447, 447, 447, 501, 538, 538, 564, 564, 607, 612], "ζ = 3/4*": [36, 37, 37, 52, 52, 57, 67, 70, 70, 80, 80, 89, 98, 98, 102, 109, 121, 121, 139, 139, 142, 151, 151, 169, 173, 173, 192, 197, 197, 214, 214, 217, 247, 247, 253, 294, 294, 301, 307, 307, 314, 334, 334, 366, 366, 369, 401, 417, 427, 427, 447, 476, 476, 503, 535, 535, 550, 567, 567, 630], "ζ = 3/2": [26, 37, 37, 56, 59, 59, 62, 78, 78, 82, 93, 93, 94, 94, 105, 105, 116, 117, 119, 119, 138, 138, 152, 152, 169, 169, 184, 184, 184, 188, 223, 223, 235, 235, 242, 296, 296, 305, 307, 307, 336, 336, 343, 359, 385, 385, 409, 412, 412, 416, 472, 472, 472, 487, 537, 545, 545, 567, 567, 632]}}, "density_of_states": {"bin_width_cm-1": 40, "percent_of_modes": [3, 13, 12, 10, 9, 8, 5, 7, 5, 6, 6, 4, 3, 5, 3, 2]}, "mean_frequency_cm-1": 252, "mean_frequency_by_element_cm-1": {"Bi": 103, "In": 170, "O": 340}, "debye_temperature_of_the_mean_frequency_K": 484, "widest_gap_cm-1": 0, "zero_point_energy_meV_per_atom": 46.9, "vibrational_free_energy_meV_per_atom": {"50 K": 46, "100 K": 42, "200 K": 26, "298 K": 1, "600 K": -117, "1000 K": -330}, "vibrational_entropy_J_per_K_mol_atoms": {"50 K": 4.0, "100 K": 10.2, "200 K": 20.8, "298 K": 28.8, "600 K": 44.8, "1000 K": 57.2}, "isochoric_heat_capacity_J_per_K_mol_atoms": {"50 K": 6.2, "100 K": 11.9, "200 K": 18.5, "298 K": 21.4, "600 K": 23.9, "1000 K": 24.6}, "isochoric_specific_heat_at_298_K_J_per_g_K": 0.255, "mean_on_site_force_constant_N_per_m": {"Bi": 202, "In": 250, "O": 129}, "rms_displacement_along_one_axis_at_298_K_Å": null, "rms_displacement_along_one_axis_at_0_K_Å": null, "rms_displacement_by_axis_at_298_K_Å": null}, "structure": {"cell": {"a": 10.327, "c": 10.749}, "sites": [["Bi", "18f", 0.05, 0.2571, 0.2031], ["In", "3a", 0, 0, 0], ["In", "3b", 0, 0, 0.5], ["O", "18f", 0.0202, 0.1725, 0.8715], ["O", "18f", 0.0562, 0.2017, 0.3936]], "relaxed_in": "r²SCAN", "starting_structure": "a calculated one from the Alexandria database"}, "ground_state": {"method": "r²SCAN", "program": "dft", "energy_above_hull_meV_per_atom": 59, "magnetic_order": "none"}, "notes_on_the_results": {"notes": ["No mode is imaginary at the wavevectors that were calculated. Between them the interpolation dips to 13i cm⁻¹ in a few modes, which is probably its own error. Calculated directly at q = (3/4, 0, 0), where it gave 10i, the lowest mode is 23 cm⁻¹.", "The optical frequencies at Γ are without the shift of the longitudinal modes, which takes none above the highest.", "The zone's boundary is listed only where a wave doubles the cell. The softest mode there has 60% of its kinetic energy on Bi, 29% on O and 11% on In, and moves the atoms mostly perpendicular to c. O moves furthest.", "The spectrum has no gap wider than 6 cm⁻¹.", "The displacements are unsettled and may be far off, and the sums at 50 to 200 K are less sure than the rest, since they rest on the longest waves, which the interpolation makes too soft.", "The dispersion's lines are in the reciprocal axes of the conventional cell, and run from Γ up to the wave that doubles the primitive cell. A point with * is interpolated, which is least sure for the lowest branches, and can make a real mode imaginary. At ζ = 0 the longitudinal modes have their shift for that direction. Here the interpolation may well make the lowest modes too soft.", "The remaining notes are on the crystal's structure and ground state.", "Without spin–orbit coupling, a wide gap in r²SCAN of an oxide of Bi is typically within about 10% of the measured edge of absorption."]}, "run_times": {"this_property": ["r²SCAN single point (20 atoms, 4×4×4 k-mesh): 21 s on 4 vCPUs (AMD EPYC).", "r²SCAN single point, 126 runs: from 11 s (20 atoms, 4×4×4 k-mesh) to 2.6 min (80 atoms, 18 k-points) on 16 vCPUs (AMD EPYC), summing to 2.0 h.", "r²SCAN DFPT permittivity and Born charges with their ground state (20 atoms, 54 k-points, further k-points of its own for the field's response): 16 s on 16 vCPUs (AMD EPYC).", "phonopy, phonon spectrum and thermal properties from given force constants (20 atoms): 4 s on 4 vCPUs (AMD EPYC).", "phonopy, phonon density of states from given force constants (20 atoms): 3 s on 4 vCPUs (AMD EPYC).", "phonopy, phonon dispersion from given force constants (20 atoms): 2 s on 4 vCPUs (AMD EPYC).", "Together these used 32 vCPU-hours."]}}